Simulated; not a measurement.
{"formula": "CaSiO3", "space_group": "C2/c", "property": "point defect", "of": {"defect": "C on O's site", "site": ["O", "8f", 0.1116, 0.3061, 0.7477]}, "method": {"name": "r²SCAN supercell at one k-point, searched from several starting structures in PBEsol, relaxed in VASP, given its energies by single points in our DFT code, corrected for its size, and set against HSE06's band edges", "program": "VASP 6.6.1 for the supercells' structures, with our DFT code for their energies, our DFT code for the band edges and the permittivity, and pydefect 0.10.1 for the correction", "known_error": "Twenty-four acceptors' levels were 0.26 eV from measured ones on average, and mostly too deep; formation energies were 0.5 eV off for Schottky and Frenkel pairs, nearly all in halides, and a like calculation of neutral oxygen vacancies was 0.8 eV off. All those tests but the oxygen vacancies' had VASP's energies for the supercells, and not our DFT code's. The cells weren't relaxed again in our DFT code, which would usually change the energies only slightly. A capture's relaxation and emission peak are more sensitive to that."}, "notes": ["The remaining notes are on the crystal's structure and ground state.", "A real form can lie above another if it is made at high pressure or temperature. DFT can also misrank two forms, as r²SCAN puts rutile above anatase, and hcp Co above bcc.", "The gap in r²SCAN is typically 20 to 30% too narrow, by our tests."], "caution": "The crystal's structure or ground state is in some doubt; see the notes after the results.", "values": {"host_band_gap_eV": 6.54, "stable_charges": [4, 3, 2, 1, 0, -1, -2], "further_charges_may_be_stable": true, "transition_levels": [{"charges": "+4/+3", "above_valence_band_eV": 0.63, "below_conduction_band_eV": 5.91}, {"charges": "+3/+2", "above_valence_band_eV": 0.92, "below_conduction_band_eV": 5.62}, {"charges": "+2/+1", "above_valence_band_eV": 1.75, "below_conduction_band_eV": 4.79}, {"charges": "+1/0", "above_valence_band_eV": 3.11, "below_conduction_band_eV": 3.43}, {"charges": "0/-1", "above_valence_band_eV": 3.86, "below_conduction_band_eV": 2.68}, {"charges": "-1/-2", "above_valence_band_eV": 4.61, "below_conduction_band_eV": 1.93}], "formation_energy_with_fermi_level_at_valence_band_top_eV": {"+4": -2.42, "+3": -1.79, "+2": null, "+1": null, "0": 3.99, "-1": 7.86, "-2": 12.47}, "formation_energy_with_fermi_level_in_mid_gap_eV": 3.99, "growth_for_these_energies": {"favours_the_defect": "most", "chemical_potentials_from_elements_at_0_K_eV": {"C": 0.0, "O": -4.31}, "in_equilibrium_with": ["elemental C", "solid Ca₃Si₂O₇ from the Materials Project", "solid SiC from the Materials Project"]}, "unpaired_electrons": {"+4": 0, "+3": 1, "+2": null, "+1": null, "0": 0, "-1": 1, "-2": 0}}, "structure": {"cell": {"a": 11.806, "b": 6.846, "c": 10.513, "beta": 111.26}, "sites": [["Ca", "4c", 0.25, 0.25, 0], ["Ca", "8f", 0.0869, 0.2407, 0.499], ["Si", "4e", 0, 0.8407, 0.25], ["Si", "8f", 0.1281, 0.4528, 0.2447], ["O", "4e", 0, 0.3581, 0.25], ["O", "8f", 0.0499, 0.0558, 0.8948], ["O", "8f", 0.1116, 0.3061, 0.7477], ["O", "8f", 0.1277, 0.4043, 0.096], ["O", "8f", 0.2293, 0.3989, 0.3876]], "relaxed_in": "r²SCAN", "starting_structure": "a measured one from the Crystallography Open Database"}, "ground_state": {"method": "r²SCAN", "program": "our DFT code", "energy_above_hull_meV_per_atom": 17, "magnetic_order": "none"}, "notes_on_the_results": {"notes": ["Charges from +4 to −2 were calculated, in a supercell of 90 atoms whose images lie 10.5 Å apart. There, at one mean-value k-point, away from Γ, VASP relaxed 24 defect structures with PBEsol, and then, with r²SCAN, the best at each charge that the defect held. A relaxation stops, often at its first step in the second functional, once it is predicted to gain under 4 meV more in the first or 8 meV in the second, and that gain is counted. One that runs out of steps may have up to 50 meV left. The size correction (after Kumagai and Oba) uses a static permittivity of 7.6 to 10.4 by axis. Of three sites it is on the one that is lowest at a charge of −2, by 1.62 and 1.69 eV in PBEsol. Its other charges were started only there, and on another site its levels may differ. Of the five sites that O has, only three were calculated.", "Aligned by the mean electrostatic potential, HSE06's valence-band top lies 0.79 eV below r²SCAN's, and its conduction-band bottom 0.30 eV above r²SCAN's, whose gap is 5.45 eV with the supercell's settings. Unless it is said below, a deep level stays put while those edges move, so its depth changes by that edge's shift.", "The formation energies and levels are from single points in our DFT code with r²SCAN, at the same k-point, on the structures that VASP relaxed: the perfect cell's and the defect's at charges of +4, +3, +2, +1, 0, −1 and −2. The elements' energies are our DFT code's too, as the chemical potentials are. The structures, the spins, the orbitals that decide which states count and the relaxation that follows a capture are VASP's. So are r²SCAN's own gap and band edges above, and the energy by which the perfect crystal traps a carrier, which therefore compares only roughly with the energies here.", "At a charge of −2, it has 2 Si at 1.73 Å and 2 Ca at 2.40 to 2.43 Å, where O had 2 Si at 1.66 Å and 2 Ca at 2.56 to 2.59 Å. At a charge of −1, with one unpaired electron and 64% of the atoms' spin on one C, it has 2 Si at 1.78 Å and 2 Ca at 2.44 to 2.60 Å, where O had 2 Si at 1.66 Å and 2 Ca at 2.56 to 2.59 Å, and lies 0.3 Å off the site. At a charge of 0, it has 1 O at 1.55 Å and 2 Si at 1.83 Å, where O had 2 Si at 1.66 Å, and lies 0.5 Å off the site, and one O atom has moved 1.2 Å towards the defect's site. At a charge of +1, with one unpaired electron and 61% of the atoms' spin on one C, it has 1 O at 1.45 Å, where O had 2 Si at 1.66 Å (of which 2 Si are now 1.88 Å away), and lies 0.5 Å off the site, and one O atom has moved 1.3 Å towards the defect's site. At a charge of +2, it has 2 O at 1.44 to 1.55 Å and 1 Si at 1.83 Å, where O had 2 Si at 1.66 Å (of which 1 Si is now 1.91 Å away), and lies 0.6 Å off the site, and 2 O atoms have moved 1.1 to 1.2 Å towards the defect's site.", "O₂ is taken as no richer than at 1000 K and 1 bar, and all else is at 0 K. With the Fermi level near enough to the valence-band top, or less than 0.31 eV below the conduction-band bottom, its energy is below zero, so it would form until it had pushed the Fermi level back.", "The size correction reaches 3.4 eV, so the energy at a charge of +4 and +3 is less sure. The level (+4/+3) lies inside r²SCAN's own valence band, and would leave the gap if it moved with that edge to HSE06's. By this method, the last hole at a charge of +4 and +3 is bound hardly more deeply, if at all, than one that traps itself in the perfect crystal, which gains 1.05 eV with its self-interaction avoided. So it may belong or pass to the host, and those charges may not be stable. Its structure at a charge of +4 and +3 isn't described here, and may differ by bonds that are broken or made. No charge more positive than +4 was calculated, though it may reach one, so a level may be missing, and the formation energy too high. Only the nearest neighbours are listed, so longer bonds may be left out. HSE06 often makes so wide a gap too narrow, by a few tenths of an eV or, in the widest, by over 2 eV, so levels may lie further from one edge or both than is given, and one just inside the true gap may be missed. The edges' error also passes into the formation energies of charged states, and of those with a shallow or localised carrier.", "With two or more holes, this defect may have a lower structure than the search found, since the atoms around it can then bond or move in more ways than were tried. So the values that this is likeliest to change aren't given, and the others are for the structures that were found.", "The remaining notes are on the crystal's structure and ground state.", "The crystal lies 17 meV per atom above another structure of this formula, a measured one (COD 9005777) in space group P-1."]}, "run_times": {"this_property": ["Our DFT code, r²SCAN single point, 9 runs: from 11 s (30 atoms, 24 k-points) to 1.9 min (90 atoms, 1 k-point, spin-polarised, charged cell) on 4 vCPUs, summing to 9.4 min.", "Our DFT code, HSE06 single point with band energies (30 atoms, 15 k-points, bands at 1 k-point): 64 s on 16 vCPUs (AMD EPYC).", "Our DFT code, r²SCAN single point with band energies (30 atoms, 63 k-points, bands at 4 k-points): 11 s on 16 vCPUs (AMD EPYC).", "Our DFT code, r²SCAN DFPT Γ-point phonons, permittivity and Born charges with their ground state (30 atoms, 24 k-points, further k-points of its own for the field's response): 6 s on one H100 GPU.", "pydefect, finite-size charge corrections, 28 runs: 2 to 3 s each on 4 vCPUs (AMD EPYC), summing to 66 s.", "Its runs, timed or not, include those on the perfect crystal, and any on an element, but not those behind its hull of competing phases."]}}